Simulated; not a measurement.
{"formula": "Al1.875Y0.125O3", "space_group": "R-3c", "property": "random alloy", "of": {"alloy": "(Al1-xYx)2O3", "x": 0.062}, "method": {"name": "r²SCAN on a special quasirandom cell of 120 atoms, at 0 K and without the entropy of mixing; the gap is HSE06's without spin–orbit coupling, self-consistent on one k-point, plus what a dense mesh adds in the end members, and with degenerate band edges averaged", "program": "The DFT code, and icet 4.0 for the arrangement"}, "notes": ["In our tests two codes' mixing energies differed by up to 1.3 meV per atom, which here would be 0.06 eV in the interaction parameter.", "The cell holds only 3 Y atoms, so it is a rough stand-in for a random alloy.", "The distances are means over each shared site's 6 nearest atoms.", "The formation energy is relative to fcc Al, hcp Y (ferromagnetic in r²SCAN, unlike the real metal; the moments lower that metal by about 40 meV per Y atom) and O₂ molecules."], "structure": {"cell": {"a": 4.838, "c": 13.04}, "sites": [[{"Al": 0.938, "Y": 0.062}, "12c", 0, 0, 0.1459], ["O", "18e", 0.3041, 0, 0.25]], "relaxed_in": "r²SCAN", "starting_structure": "one between the relaxed Al2O3 and Y2O3, both begun in the structure of Al2O3, which is a measured one from the Crystallography Open Database"}, "values": {"band_gap_eV": 7.48, "band_gap_with_spin_orbit_eV": 7.48, "gap_type": null, "bowing_at_this_x_eV": null, "end_members_gaps_in_this_structure_eV": {"Al2O3": 8.1, "Y2O3": 6.05}, "mixing_energy_meV_per_atom": 49.6, "interaction_parameter_eV_per_shared_site": 2.116, "formation_energy_eV_per_atom": -3.29, "density_g_per_cm3": 4.13, "volume_Å3_per_atom": 8.81, "volume_above_vegards_law_percent": 0.0, "mean_nearest_neighbour_distances_Å": {"Al–O": 1.93, "Y–O": 2.21}}, "ground_state": {"method": "r²SCAN", "program": "dft", "energy_above_hull_meV_per_atom": 63}, "notes_on_the_results": {"notes": ["The valence top has only 37% of its weight at Γ. So the gap is neither direct nor indirect, and may be that of an impurity level within Al2O3's gap.", "The bowing has no value, since a band edge is unlike the end members'. Taken as they stand, the gaps would give 8.64 eV.", "That figure is of the gap at Γ, which is 8.10 eV in Al2O3 and 6.16 in Y2O3.", "Among measured and predicted phases the hull is of Al2O3 (R-3c) and Y3Al5O12 (Ia-3d), and lies 13 meV per atom below the end members in this structure, from which the mixing energy is taken.", "The structure is the supercell's average, in Al2O3's symmetry, and the atoms lie up to 0.43 Å from its sites. A learned potential took the relaxation's first steps, and DFT finished it."], "on_the_method": {"known_error": "In our tests on 19 crystals other than halides to which it gave over 6 eV, HSE06 missed the measured gap, mostly an edge of absorption, by 0.65 eV on average, and was usually too narrow."}}, "run_times": {"this_property": ["r²SCAN single point, 7 runs (10 atoms): from 3 s (100 k-points, spin-polarised) to 11 s (320 k-points) on 4 vCPUs, summing to 48 s.", "r²SCAN relaxation, 4 runs (10 atoms): from 5 s (100 k-points, 5 steps) to 7 s (50 k-points, 2 steps) on 4 vCPUs, summing to 26 s.", "r²SCAN relaxation (120 atoms, 2×2×2 k-mesh, 4 steps): 44 s on 16 vCPUs (AMD EPYC).", "r²SCAN single point with band energies, 7 runs (10 atoms): from 2 s (100 k-points, bands at 3 k-points) to 8 s (12 k-points, bands at 6 k-points) on 4 vCPUs, summing to 41 s.", "r²SCAN single point with band energies (120 atoms, 1 k-point, bands at 7 k-points): 23 s on 16 vCPUs (AMD EPYC).", "The learned potential PET-MAD, first guess at the structure, which DFT may not use (10 atoms): 17 s on 4 vCPUs (AMD EPYC).", "The learned potential PET-MAD, relaxations of the shaken end members, with the choice of their supercell (120 atoms): 43 s on 4 vCPUs (AMD EPYC).", "HSE06 single point with band energies, 4 runs (10 atoms, bands at 6 k-points): from 10 s (4×4×4 k-mesh) to 22 s (12 k-points) on 16 vCPUs (AMD EPYC), summing to 55 s.", "icet and the learned potential PET-MAD, search for a special quasirandom structure, and its relaxation to start DFT from (120 atoms): 62 s on 4 vCPUs (AMD EPYC).", "r²SCAN+SOC single point with band energies, 2 runs (10 atoms, 12 k-points, bands at 6 k-points): 5 to 9 s each on 4 vCPUs (AMD EPYC).", "HSE06 single point with unfolded bands (120 atoms, 1 k-point, bands at 3 k-points): 6.0 min on 16 vCPUs (AMD EPYC).", "Together these used 2.4 vCPU-hours.", "Its runs, timed or not, include those on its pure end members."]}}